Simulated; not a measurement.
{"formula": "SrPd6Bi4", "space_group": "P-6m2", "property": "relaxed structure and formation energy", "method": {"name": "r²SCAN", "program": "dft", "known_error": "On compounds other than oxides and halides in our tests, it missed measured formation enthalpies by 0.06 eV per atom and volumes by 1.6% on average. Its competing phases and elements may have used any of our builds. Put on one zero, their energies agreed within 0.13 meV per atom in nine of ten, but about one magnetic run in fifty ended in another state."}, "notes": ["A learned potential took the relaxation's first steps, and DFT finished it. No distortion of lower symmetry was looked for, except any that an order of spins or orbitals brings, so the crystal may be unstable against one.", "The values with spin–orbit coupling rest on a further run, with no atom moved. All the others leave it out. In our tests on four compounds of Pb, formation energies lay 0.12 eV per atom below measured enthalpies on average without the coupling, and 0.03 below with it.", "The hull is built from a list of measured and predicted phases of these elements, in the same method. Most of those were relaxed by a learned potential and then loosely by DFT, which in a few left the potential's cell as it was.", "In our tests the cohesive energies of 22 transition metals missed by 0.4 eV per atom on average, and a compound carries its elements' errors in proportion.", "Without spin–orbit coupling, which lowers free atoms of Tl, Pb, Bi and Po, the cohesive energy is too high.", "The states at the Fermi level are averaged over about 0.1 eV.", "A label such as Pd1 counts that element's sites, in the structure's order.", "The formation energy is relative to fcc Sr (ferromagnetic in r²SCAN, unlike the real metal; the moments lower that metal by about 8 meV per Sr atom), fcc Pd (ferromagnetic in r²SCAN, unlike the real metal; the moments lower that metal by about 10 meV per Pd atom) and rhombohedral Bi.", "Our list of phases has no other structure of this formula, so none was compared."], "values": {"formation_energy_eV_per_atom": -0.359, "energy_above_hull_meV_per_atom": 74, "cohesive_energy_eV_per_atom": 3.59, "band_gap_eV": 0.0, "states_at_fermi_level_per_eV_per_atom": 0.44, "unenhanced_sommerfeld_coefficient_mJ_per_K2_per_mol_of_atoms": 1.05, "density_g_per_cm3": 10.87, "volume_Å3_per_atom": 21.69, "magnetic_order": "none", "formation_energy_with_spin_orbit_eV_per_atom": -0.308, "band_gap_with_spin_orbit_eV": 0.0, "states_at_fermi_level_with_spin_orbit_per_eV_per_atom": 0.49, "dimensions_of_bonding": 3, "is_polar": false, "nearest_neighbours_Å": {"Pd–Bi": 2.71, "Sr–Bi": 3.4}, "neighbours": {"Sr": "6 Bi at 3.40 Å and 12 Pd (6 at 3.59 and 6 at 3.99 Å)", "Pd1": "5 Bi (1 at 2.85 and 4 at 2.88 Å), 6 Pd (2 at 2.95 and 4 at 3.33 Å) and 2 Sr at 3.99 Å", "Pd2": "4 Bi (2 at 2.71 and 2 at 2.81 Å), 6 Pd (2 at 3.00 and 4 at 3.33 Å) and 2 Sr at 3.59 Å", "Bi1": "9 Pd (6 at 2.81 and 3 at 2.85 Å)", "Bi2": "6 Pd (2 at 2.71 and 4 at 2.88 Å), 2 Sr at 3.40 Å and 2 Bi at 3.41 Å"}, "lowest_mixture_of_other_formulas": [{"formula": "SrPd2Bi2", "space_group": "P2_1/m", "share_of_atoms": 0.455, "formation_energy_eV_per_atom": -0.636, "structure_is_from": "the Materials Project"}, {"formula": "Pd5Bi2", "space_group": "C2/m", "share_of_atoms": 0.424, "formation_energy_eV_per_atom": -0.256, "structure_is_from": "the Materials Project"}, {"formula": "PdBi", "space_group": "P6_3/mmc", "share_of_atoms": 0.121, "formation_energy_eV_per_atom": -0.298, "structure_is_from": "the Materials Project"}], "energy_above_that_mixture_meV_per_atom": 74}, "structure": {"cell": {"a": 7.89, "c": 4.426}, "sites": [["Sr", "1a", 0, 0, 0], ["Pd", "3j", 0.5421, 0.4579, 0], ["Pd", "3k", 0.2067, 0.7933, 0.5], ["Bi", "1c", "1/3", "2/3", 0], ["Bi", "3k", 0.8109, 0.1891, 0.5]], "relaxed_in": "r²SCAN", "before_relaxation": {"source": "a guess, made by putting other elements into a known structure and scaling its cell", "space_group": "P-6m2", "cell": {"a": 7.971, "c": 4.4}, "sites": [["Sr", "1a", 0, 0, 0], ["Pd", "3j", 0.539, 0.461, 0], ["Pd", "3k", 0.2043, 0.7957, 0.5], ["Bi", "1c", "1/3", "2/3", 0], ["Bi", "3k", 0.8098, 0.1902, 0.5]]}}, "notes_on_the_results": {"notes": ["No lower state came from starting with parallel spins."]}, "run_times": {"relaxation_and_ground_state": ["The learned potential PET-MAD, first guess at the structure, which DFT may not use (11 atoms): 11 s on 4 vCPUs (Intel Xeon).", "r²SCAN single point, 5 runs (11 atoms): from 15 s (200 k-points, light settings) to 18 s (539 k-points) on 4 vCPUs (AMD EPYC), summing to 81 s.", "r²SCAN relaxation, 2 runs (11 atoms, 4 steps): 10 s (225 k-points) and 13 s (539 k-points) on 16 vCPUs (AMD EPYC).", "r²SCAN single point with band energies (11 atoms, 225 k-points, bands at 116 k-points): 15 s on 16 vCPUs (AMD EPYC).", "r²SCAN single point with density of states (11 atoms, 112 k-points, 896-point k-mesh for the density of states): 35 s on 4 vCPUs (AMD EPYC).", "r²SCAN+SOC single point with density of states (11 atoms, 112 k-points, 896-point k-mesh for the density of states): 35 s on 16 vCPUs (AMD EPYC).", "Together these used 28 vCPU-minutes."]}}